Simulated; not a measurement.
{"formula": "Na2MnNpTe4", "space_group": "P2/m", "property": "Mössbauer parameters", "of": {"nucleus": "237Np"}, "method": {"name": "r²SCAN+rVV10", "program": "dft", "known_error": "In our tests its isomer shifts missed 6 measured ones by 6 mm/s on average, of a range of 92."}, "notes": ["The parameters are for atoms at rest. They are calculated with harder PAW data than usual. Velocities are for the γ ray of 59.54 keV.", "The isomer shift is against NpAl₂, from the density at the nucleus by a straight line that is fitted to the measured shifts of 6 sites. So few sites, of which only one is in a metal, make the known error itself unsure. The one of Np(VI) was missed by 16 mm/s when it was left out of the fit. We haven't compared this nucleus's calculated couplings with measured ones.", "Spin–orbit coupling is left out, which can move the gradients at and beside Np and Te. In our tests it moved some heavy elements' by next to nothing, and Bi's in Bi₂Se₃ by over half.", "The remaining notes are on the crystal's structure and ground state.", "A partly filled 5f shell has several states in r²SCAN, and a calculation can end in one that is up to 0.1 eV per atom above the lowest, with another gap and another ranking of the magnetic orders. In our tests, r²SCAN's volumes for metals with moments on uranium, plutonium or americium ran from 6% too small to 15% too large.", "The ground state's moments on neptunium are the spins alone, without the orbital moments that spin–orbit coupling brings. The real moments on neptunium, and their order, may be quite different, and in many such metals they vanish.", "DFT can miss strong correlation in the 5f bands of neptunium, so the real states at the Fermi level may be quite different.", "r²SCAN+rVV10 can give a metal moments that are too large, or that the real one lacks, and can choose the wrong order."], "caution": "Some of these results are doubtful; see the notes after them.", "values": {"sites": {"Np": {"isomer_shift_mm_per_s": 12, "quadrupole_coupling_mm_per_s": null}}}, "structure": {"cell": {"a": 7.586, "b": 4.271, "c": 7.822, "beta": 108.93}, "sites": [["Na", "1a", 0, 0, 0], ["Na", "1e", 0.5, 0.5, 0], ["Mn", "1f", 0, 0.5, 0.5], ["Np", "1g", 0.5, 0, 0.5], ["Te", "2m", 0.2166, 0, 0.7119], ["Te", "2n", 0.2486, 0.5, 0.2592]], "relaxed_in": "r²SCAN+rVV10", "starting_structure": "a calculated one from the Alexandria database"}, "ground_state": {"method": "r²SCAN+rVV10", "program": "dft", "energy_above_hull_meV_per_atom": 47, "magnetic_order": "ferromagnetic"}, "notes_on_the_results": {"notes": ["At Np the quadrupole coupling comes out as 11.03 mm/s in size. That isn't given as a value, since a coarser mesh of k-points changes it by 8.08 mm/s.", "No quadrupole coupling is given as a value, since the f shell may be partly filled, and this calculation can't be relied on for which of its orbitals are filled.", "No hyperfine field is given, since at Np it usually comes mostly from the 5f electrons' orbital moment, which needs spin–orbit coupling.", "The remaining notes are on the crystal's structure and ground state.", "The gap depends on the magnetic order: on the k-points of the final runs in r²SCAN+rVV10, an order with opposed spins at +9.8 meV per Mn or Np atom has a gap of about 0.3 eV, where the given order has none."]}, "run_times": {"this_property": ["r²SCAN+rVV10 single point with electric field gradients (8 atoms, 1,620 k-points, spin-polarised, 800 eV cutoff): 46 min on 16 vCPUs (Intel Xeon).", "r²SCAN+rVV10 single point with electric field gradients (8 atoms, 784 k-points, spin-polarised, 800 eV cutoff): 20 min on 32 vCPUs (Intel Xeon).", "Together these used 23 vCPU-hours."]}}